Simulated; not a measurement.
{"series": "Ions by the loss of Br from TiCpBrₙ, in the gas", "what_changes": "the number of Br ligands, n", "about": "These values are gathered from the members' own records, and the series may have further members that aren't given here. A pair of members is compared in the methods that have both. The methods disagree on it if two put it in opposite orders, each by more than any stated margin, and it's otherwise too close to tell if one is within that margin. Signs are counted likewise. A percentage is null where the mean size is within the margin. Agreement between methods doesn't show that they're right.", "quantities": [{"quantity": "the threshold at 0 K of dissociative attachment, with the electron on what is lost, in eV", "methods_and_checks": ["A threshold is the least energy that an electron has to bring for the parts at rest, with no barrier or resonance calculated, and a negative one means that the step gives out energy. Single points in PySCF, in a triple-zeta basis with diffuse functions (quadruple zeta for CCSD(T)), on ωB97X-D3(BJ) structures, with a shared spin–orbit shift and, unless the value is vertical, zero-point energy. A member may never have been made. Each ion has the lowest form that any start reached. Other isomers weren't searched for, and may lie lower. Thresholds of attachment aren't checked against measurements."], "members": [{"member": "e⁻ + TiCpBr → TiCp + Br⁻", "note": "The doublet of TiCp lies too close to its quartet to be sure of its spin.", "ωB97M-V": 1.62, "PBE0-D3(BJ)": 1.58, "r²SCAN-D4": 1.59, "B2GP-PLYP-D3(BJ)": 1.67, "CCSD(T)": 1.63}, {"member": "e⁻ + TiCpBr2 → TiCpBr + Br⁻", "ωB97M-V": 0.34, "PBE0-D3(BJ)": 0.48, "r²SCAN-D4": 0.6, "B2GP-PLYP-D3(BJ)": 0.62, "CCSD(T)": 0.6}, {"member": "e⁻ + TiCpBr3 → TiCpBr2 + Br⁻", "ωB97M-V": -0.6, "PBE0-D3(BJ)": -0.35, "r²SCAN-D4": -0.11, "B2GP-PLYP-D3(BJ)": 0.08}], "agreement": {"margin": 0.05, "all methods": {"on_each_member's_sign": {"agree": 2, "disagree": 1}, "on_each_pair's_order": {"agree": 3, "disagree": 0}}, "PBE0-D3(BJ) against ωB97M-V": {"on_each_member's_sign": {"agree": 3, "disagree": 0}, "on_each_pair's_order": {"agree": 3, "disagree": 0}, "mean_difference": 0.117, "mean_absolute_difference_as_percent_of_the_mean_size": 16.8, "mean_absolute_difference_in_changes_between_members_as_percent_of_their_mean_size": 13.1}, "r²SCAN-D4 against ωB97M-V": {"on_each_member's_sign": {"agree": 3, "disagree": 0}, "on_each_pair's_order": {"agree": 3, "disagree": 0}, "mean_difference": 0.24, "mean_absolute_difference_as_percent_of_the_mean_size": 30.5, "mean_absolute_difference_in_changes_between_members_as_percent_of_their_mean_size": 23.4}, "B2GP-PLYP-D3(BJ) against ωB97M-V": {"on_each_member's_sign": {"agree": 2, "disagree": 1}, "on_each_pair's_order": {"agree": 3, "disagree": 0}, "mean_difference": 0.337, "mean_absolute_difference_as_percent_of_the_mean_size": 39.5, "mean_absolute_difference_in_changes_between_members_as_percent_of_their_mean_size": 28.4}, "CCSD(T) against ωB97M-V": {"on_each_member's_sign": {"agree": 2, "disagree": 0}, "on_each_pair's_order": {"agree": 1, "disagree": 0}, "mean_difference": 0.135, "mean_absolute_difference_as_percent_of_the_mean_size": 13.8, "mean_absolute_difference_in_changes_between_members_as_percent_of_their_mean_size": 19.5}}}, {"quantity": "the threshold at 0 K of dissociative ionisation, in eV", "methods_and_checks": ["A threshold is the least energy that an electron has to bring for the parts at rest, with no barrier or resonance calculated, and a negative one means that the step gives out energy. Single points in PySCF, in a triple-zeta basis with diffuse functions (quadruple zeta for CCSD(T)), on ωB97X-D3(BJ) structures, with a shared spin–orbit shift and, unless the value is vertical, zero-point energy. A member may never have been made. Each ion has the lowest form that any start reached. Other isomers weren't searched for, and may lie lower. The check that follows covers only the members that are marked as within it. On 16 measured thresholds of dissociative ionisation (of halomethanes, three hydrides and three carbonyls), ωB97M-V is off by a mean of 0.25 eV (2.1%), which passes the limit of 3% that was set beforehand, as do its trends."], "members": [{"member": "e⁻ + TiCpBr → TiCp⁺ + Br + 2 e⁻", "ωB97M-V": 10.26, "PBE0-D3(BJ)": 10.34, "r²SCAN-D4": 10.45, "B2GP-PLYP-D3(BJ)": 10.42, "CCSD(T)": 10.47}, {"member": "e⁻ + TiCpBr2 → TiCpBr⁺ + Br + 2 e⁻", "ωB97M-V": 10.44, "PBE0-D3(BJ)": 10.52, "r²SCAN-D4": 10.68, "B2GP-PLYP-D3(BJ)": 10.6, "CCSD(T)": 10.67}, {"member": "e⁻ + TiCpBr3 → TiCpBr2⁺ + Br + 2 e⁻", "ωB97M-V": 10.48, "PBE0-D3(BJ)": 10.57, "r²SCAN-D4": 10.66, "B2GP-PLYP-D3(BJ)": 10.64}], "agreement": {"margin": 0.05, "all methods": {"on_each_member's_sign": {"agree": 3, "disagree": 0}, "on_each_pair's_order": {"agree": 2, "disagree": 0, "too_close_to_tell": 1}}, "PBE0-D3(BJ) against ωB97M-V": {"on_each_member's_sign": {"agree": 3, "disagree": 0}, "on_each_pair's_order": {"agree": 2, "disagree": 0, "too_close_to_tell": 1}, "mean_difference": 0.0833, "mean_absolute_difference_as_percent_of_the_mean_size": 0.8, "mean_absolute_difference_in_changes_between_members_as_percent_of_their_mean_size": 4.5}, "r²SCAN-D4 against ωB97M-V": {"on_each_member's_sign": {"agree": 3, "disagree": 0}, "on_each_pair's_order": {"agree": 2, "disagree": 0, "too_close_to_tell": 1}, "mean_difference": 0.203, "mean_absolute_difference_as_percent_of_the_mean_size": 2.0, "mean_absolute_difference_in_changes_between_members_as_percent_of_their_mean_size": 27.3}, "B2GP-PLYP-D3(BJ) against ωB97M-V": {"on_each_member's_sign": {"agree": 3, "disagree": 0}, "on_each_pair's_order": {"agree": 2, "disagree": 0, "too_close_to_tell": 1}, "mean_difference": 0.16, "mean_absolute_difference_as_percent_of_the_mean_size": 1.5, "mean_absolute_difference_in_changes_between_members_as_percent_of_their_mean_size": 0.0}, "CCSD(T) against ωB97M-V": {"on_each_member's_sign": {"agree": 2, "disagree": 0}, "on_each_pair's_order": {"agree": 1, "disagree": 0}, "mean_difference": 0.22, "mean_absolute_difference_as_percent_of_the_mean_size": 2.1, "mean_absolute_difference_in_changes_between_members_as_percent_of_their_mean_size": 11.1}}}, {"quantity": "the threshold at 0 K of dissociative attachment, with the electron on what remains, in eV", "methods_and_checks": ["A threshold is the least energy that an electron has to bring for the parts at rest, with no barrier or resonance calculated, and a negative one means that the step gives out energy. Single points in PySCF, in a triple-zeta basis with diffuse functions (quadruple zeta for CCSD(T)), on ωB97X-D3(BJ) structures, with a shared spin–orbit shift and, unless the value is vertical, zero-point energy. A member may never have been made. Each ion has the lowest form that any start reached. Other isomers weren't searched for, and may lie lower. Thresholds of attachment aren't checked against measurements."], "members": [{"member": "e⁻ + TiCpBr → TiCp⁻ + Br", "note": "The methods disagree on the spin of TiCp⁻: the quintet is lower in PBE0-D3(BJ) and r²SCAN-D4, by up to 0.15 eV. The relaxed TiCp⁻ is taken as the triplet in every method. In r²SCAN-D4, TiCp⁻ slid away from the electronic state that it started in.", "ωB97M-V": 4.31, "PBE0-D3(BJ)": 4.51, "r²SCAN-D4": 4.54, "B2GP-PLYP-D3(BJ)": 4.46, "CCSD(T)": 4.3}, {"member": "e⁻ + TiCpBr2 → TiCpBr⁻ + Br", "note": "The doublet of TiCpBr⁻ lies too close to its quartet to be sure of its spin.", "ωB97M-V": 3.04, "PBE0-D3(BJ)": 3.05, "r²SCAN-D4": 3.14, "B2GP-PLYP-D3(BJ)": 3.27, "CCSD(T)": 3.25}, {"member": "e⁻ + TiCpBr3 → TiCpBr2⁻ + Br", "note": "ωB97M-V lies 0.42 eV outside the other functionals' range for this value, so the main value is unsure. In smaller compounds of transition metals where it did so, CCSD(T) usually lay towards the others.", "ωB97M-V": 0.86, "PBE0-D3(BJ)": 1.28, "r²SCAN-D4": 1.68, "B2GP-PLYP-D3(BJ)": 1.81}], "agreement": {"margin": 0.05, "all methods": {"on_each_member's_sign": {"agree": 3, "disagree": 0}, "on_each_pair's_order": {"agree": 3, "disagree": 0}}, "PBE0-D3(BJ) against ωB97M-V": {"on_each_member's_sign": {"agree": 3, "disagree": 0}, "on_each_pair's_order": {"agree": 3, "disagree": 0}, "mean_difference": 0.21, "mean_absolute_difference_as_percent_of_the_mean_size": 7.7, "mean_absolute_difference_in_changes_between_members_as_percent_of_their_mean_size": 11.9}, "r²SCAN-D4 against ωB97M-V": {"on_each_member's_sign": {"agree": 3, "disagree": 0}, "on_each_pair's_order": {"agree": 3, "disagree": 0}, "mean_difference": 0.383, "mean_absolute_difference_as_percent_of_the_mean_size": 14.0, "mean_absolute_difference_in_changes_between_members_as_percent_of_their_mean_size": 20.9}, "B2GP-PLYP-D3(BJ) against ωB97M-V": {"on_each_member's_sign": {"agree": 3, "disagree": 0}, "on_each_pair's_order": {"agree": 3, "disagree": 0}, "mean_difference": 0.443, "mean_absolute_difference_as_percent_of_the_mean_size": 16.2, "mean_absolute_difference_in_changes_between_members_as_percent_of_their_mean_size": 23.2}, "CCSD(T) against ωB97M-V": {"on_each_member's_sign": {"agree": 2, "disagree": 0}, "on_each_pair's_order": {"agree": 1, "disagree": 0}, "mean_difference": 0.1, "mean_absolute_difference_as_percent_of_the_mean_size": 3.0, "mean_absolute_difference_in_changes_between_members_as_percent_of_their_mean_size": 17.3}}}]}